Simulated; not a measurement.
{"formula": "Mg3VO4", "space_group": "Pm-3m", "property": "effective masses", "method": {"name": "r²SCAN+U without spin–orbit coupling or phonons, as the bare bands' conductivity masses, averaged over each edge's carriers at 300 K", "program": "The DFT code and BoltzTraP2 26.3.1"}, "notes": ["The distance to the next band is the least at one k-point, among the states within 0.1 eV of the edge.", "The moments are held in their order, which a real crystal may have lost at 300 K. Another order, even of nearly the same energy, can halve or double a heavy mass.", "These masses can depend strongly on the U, and with the same U two codes differed by a quarter in one of our tests. Real carriers in such a crystal may hop as small polarons, which are left out.", "The remaining notes are on the crystal's structure and ground state.", "In our tests on oxides, the gap in r²SCAN with a U missed measured ones by 0.5 eV on average, and was about as often too wide as too narrow.", "r²SCAN+U can choose the wrong magnetic order, or give one to a crystal that really has none."], "caution": "Some of these results are doubtful; see the notes after them.", "values": {"electron_mass_mₑ": 0.38, "electron_density_of_states_mass_mₑ": 0.37, "effective_density_of_conduction_states_at_300_K_per_cm3": 5.7e+18, "distance_to_the_next_conduction_band_of_its_spin_eV": 1.38, "hole_mass_mₑ": 4.3, "hole_density_of_states_mass_mₑ": 18, "effective_density_of_valence_states_at_300_K_per_cm3": 2e+21, "distance_to_the_next_valence_band_of_its_spin_eV": 0.0}, "structure": {"cell": {"a": 4.243}, "sites": [["Mg", "3c", 0, 0.5, 0.5], ["V", "1a", 0, 0, 0], ["O", "1b", 0.5, 0.5, 0.5], ["O", "3d", 0.5, 0, 0]], "relaxed_in": "r²SCAN+U (U = 1 eV on V)", "starting_structure": "a calculated one from the Alexandria database"}, "ground_state": {"method": "r²SCAN+U", "program": "dft", "energy_above_hull_meV_per_atom": 18, "magnetic_order": "antiferromagnetic"}, "notes_on_the_results": {"notes": ["The magnetic cell is twice as large as the crystal's primitive cell. That folds the bands, so the next band can be the same one, brought from another wavevector.", "The remaining notes are on the crystal's structure and ground state.", "Another structure of this formula, one from OQMD in space group P2/c, lies 14 meV per atom below the crystal.", "The lowest calculated mixture of competing phases rests on the fitted energy of V, with which that metal's compounds are usually off by 0.1 eV for each of its atoms, and seldom by over 0.3. Alloys and other metal-rich compounds of V are left out in r²SCAN+U, and one of them might lower the mixture."], "on_the_method": {"known_error": "We have no test on magnets or on bands as narrow as its holes', whose masses depend strongly on the functional and the U, and whose real carriers often hop as small polarons."}}, "run_times": {"this_property": ["r²SCAN+U single point with band energies, 3 runs (16 atoms, 6×6×6 k-mesh, spin-polarised): from 11 s (bands at 1 k-point) to 14 s (bands at 10 k-points) on 4 vCPUs (AMD EPYC), summing to 39 s.", "r²SCAN+U single point with band energies, 4 runs (16 atoms, 6×6×6 k-mesh, spin-polarised): from 11 s (bands at 123 k-points) to 23 s (bands at 320 k-points) on 16 vCPUs (AMD EPYC), summing to 65 s.", "BoltzTraP2, band interpolation and Boltzmann transport (16 atoms, 8 bands, 216 irreducible k-points): 12 s on 4 vCPUs (Intel Xeon).", "Together these used 21 vCPU-minutes."]}}